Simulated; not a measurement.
{"formula": "Cs2KAsO4", "space_group": "P2_1/m", "property": "refractive index and optical absorption", "method": {"name": "r²SCAN by independent particles, moved to HSE06's gap, without excitons, local fields, phonons or spin–orbit coupling", "program": "dft", "known_error": "In our tests on 54 crystals with direct gaps over 1.2 eV, it missed the refractive index measured below the gap by 3% on average, while Abbe numbers were about a quarter too high, and absorption near the edge was often only half the measured."}, "notes": ["The remaining notes are on the crystal's structure and ground state.", "The gap in r²SCAN is typically 20 to 30% too narrow, by our tests."], "values": {"refractive_index_at_long_wavelengths": 1.65, "electronic_permittivity": 2.71, "refractive_index_at_589_nm": 1.67, "refractive_index_at_589_nm_by_polarisation": {"along b": 1.66, "at 19° from a": 1.66, "at 17° from c": 1.67}, "birefringence_at_long_wavelengths": 0.013, "birefringence_at_589_nm": 0.014, "abbe_number": 51, "onset_of_direct_absorption_at_1_per_μm_eV": 6.13, "onset_above_band_gap_eV": 0.69, "onset_of_direct_absorption_at_10_per_μm_eV": 6.74, "direct_absorption_at_589_nm_per_μm": 0, "efficiency_of_an_ideal_solar_cell_0.5_μm_thick_by_direct_absorption_percent": 0.0}, "structure": {"cell": {"a": 6.567, "b": 6.413, "c": 8.231, "beta": 91.57}, "sites": [["Cs", "2e", 0.1079, 0.25, 0.1794], ["Cs", "2e", 0.6857, 0.25, 0.494], ["K", "2e", 0.6212, 0.25, 0.9673], ["As", "2e", 0.1909, 0.25, 0.737], ["O", "2e", 0.1971, 0.25, 0.5315], ["O", "2e", 0.9474, 0.25, 0.802], ["O", "4f", 0.3127, 0.0351, 0.8137]], "relaxed_in": "r²SCAN", "starting_structure": "a guess, made by putting other elements into another crystal's structure, and relaxing or resizing it with learned potentials"}, "ground_state": {"method": "r²SCAN", "program": "dft", "energy_above_hull_meV_per_atom": 0, "magnetic_order": "none"}, "notes_on_the_results": {"notes": ["Every transition is moved up by 1.00 eV, which makes the least direct gap 5.47 eV, as in HSE06. The band gap in HSE06 is 5.43 eV, and without phonons nothing is absorbed between the two.", "The transition across r²SCAN's least direct gap, at Γ, is forbidden or nearly so: its Kane energy 2|p|²/m is under 0.01 eV. The first transition at that point whose mean Kane energy is 1 eV or more lies 0.65 eV higher.", "Direct absorption that is under 1 per μm, but can still matter in a thick piece, begins at the least direct gap of 5.47 eV.", "Some polarisation reaches 1 per μm at 6.10 eV, and at 6.30 eV all of them do, a spread of 0.20 eV. The first polarisation lies along b and the last at 30° from a, 90° apart.", "Up to 12 eV, the mean ε₂, smoothed by 0.1 eV, has a peak of 3.1 at 7.9 eV.", "The onsets share the error of HSE06's gap. In our tests on crystals other than halides to which it gave 4 to 6 eV, HSE06 missed 14 measured band gaps by 0.4 eV on average, nearly always too narrow, and 28 edges of absorption by as much, either way."]}, "run_times": {"this_property": ["HSE06 single point with band energies (16 atoms, 3×3×3 k-mesh, bands at 8 k-points): 19 s on 16 vCPUs (AMD EPYC).", "r²SCAN single point with independent-particle optics (16 atoms, 54 k-points, 132 bands, k·p interpolation between the k-points): 58 s on 4 vCPUs (Intel Xeon).", "r²SCAN single point with independent-particle optics (16 atoms, 54 k-points, 1 k-point for the optics, 35 empty bands): 27 s on 4 vCPUs (Intel Xeon).", "Together these used 11 vCPU-minutes."]}}